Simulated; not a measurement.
{"fragment": "WO2F2", "formula": "WO2F2", "face": "tetragonal WSi₂(112)", "about": "Part of a network of reactions for the thermal atomic layer deposition of WSi2 on itself. The slab was cut from the crystal at rev-vdW-DF2's lattice (a = 3.226, c = 7.858 Å), and is 8.4 Å thick, with its lowest 57% of atoms held and Si outermost. In rev-vdW-DF2 it had the lowest surface energy of 19 endings of 9 low-index faces that aren't polar, each in its smallest cell, at chemical potentials midway between those of the film's equilibria with its two neighbouring solids. In rev-vdW-DF2's tests of this slab with Cl, CO and an adatom, a finer k-mesh than the energies' moved an energy of adsorption by up to 0.005 eV (0.3%), a wider cell (where the site was the same) by 0.04 eV (2.4%), and more held layers by 0.09 eV (5.5%), where the percentages are of those energies' mean size. Its outer atoms shift off their symmetric places, in patterns that lie within 0.02 eV a cell of one another. The film is taken to be this form of the crystal, though it may grow in another, or be amorphous.", "method": "Plane-wave PAW DFT. rev-vdW-DF2 made the structures and vibrations, from starts that learned potentials proposed, and r²SCAN+rVV10, optB88-vdW and RPBE are single points on those structures. optB88-vdW is close kin to rev-vdW-DF2, so their agreement shows little, and RPBE has no dispersion, so it binds large fragments too weakly. A star marks what is adsorbed. Each fragment is alone in its cell on a clean face, where a film that grows is crowded and rough. Energies are electronic, with no zero-point energy unless they say so. The slab is W24Si60, with its lowest 48 atoms held, in a cell of 1.24 nm² by 25 Å, with a dipole correction. Its k-mesh is 2×2 shifted for structures and 3×3 for energies, which are extrapolated from a Gaussian smearing of 0.2 eV. Each energy had a search for lower electronic states. rev-vdW-DF2's also tested for a magnet, and the other methods have spin only where it found one. Free molecules and solids were relaxed in rev-vdW-DF2 too, in cells and meshes of their own, and each method has one cutoff for them and the slab. Atoms count as bonded within 1.22 times the sum of their covalent radii plus 0.1 Å, and hollows of different stacking aren't told apart. Wavenumbers are with the slab held still, so by the reduced mass the stretch of a bond to one of its atoms is too low, by up to about half where that atom is much the lighter.", "search": "The learned potential PET-MAD relaxed 112 starts, which were made by docking it at random sites. It then tried 96 changes to the lowest. Another learned potential relaxed 144 more starts. DFT relaxed 4 of the proposed structures.", "known_errors": ["Against 9 binding energies of H, O and small molecules on Ru, Rh and Ir, derived from measurements, the mean absolute error was 0.33 eV (29% of the mean size) in rev-vdW-DF2, 0.49 (43%) in r²SCAN+rVV10, 0.33 (29%) in optB88-vdW and 0.29 (25%) in RPBE. In rev-vdW-DF2, all of them were too strong. RPBE's error is mostly that of NH₃ and two alkanes, which it binds too weakly or not at all. In rev-vdW-DF2, 7 differences between them of over 0.2 eV (0.61 on average) were 25% off, and 100% had the right sign. So rev-vdW-DF2 missed our pass mark (0.2 eV and 25%, with differences under 50% off and 85% right in sign). Trends between faces are barely tested. No measured case had a halogen, a precursor or a large ligand, or was on Mo or a compound.", "In all 26 whole reactions that were checked against tabulated enthalpies (of metal halides, carbonyls and RuO₄), all four methods put the way from the gaseous precursor to the film too far uphill, by a mean 1.6 to 1.9 eV a molecule (47% to 57% of the mean size). Their spread doesn't show this error, and how it's shared among the steps is unknown.", "A random 75 early fragments were searched again, about three times as hard and from another seed. In rev-vdW-DF2 that found a state over 0.1 eV lower (3% of a mean formation energy) in 6 of them, by at most 0.8 eV. The larger ones among them had had about 50 to 65 starts on PET-MAD, where later ones have 112."], "first_starts_that_became_something_else_on_PET-MAD": {"WO2F* + F*": 30, "WOF2* + O*": 4, "WOF* + F* + O*": 1}, "adsorption_energy_eV": {"reaction": "WO2F2(g) → WO2F2*", "rev-vdW-DF2": -3.0, "r²SCAN+rVV10": -3.47, "optB88-vdW": -3.05, "RPBE": -1.8, "range": "1.67 eV, 59% of their mean size (0.47 eV without RPBE)", "signs": "agree"}, "formation_energy_eV": {"reaction": "W(solid) + 2 HF(g) + 2 H2O(g) → WO2F2* + 3 H2(g)", "rev-vdW-DF2": -3.76, "r²SCAN+rVV10": -4.01, "optB88-vdW": -4.21, "RPBE": -2.82, "range": "1.39 eV, 38% of their mean size (0.45 eV without RPBE)", "signs": "agree"}, "desorption": {"about": "Whole, by detailed balance with an ideal gas, assuming that every collision sticks with no barrier, on 15 sites a nm². It may react sooner. The adsorbate's atoms vibrate harmonically on a rigid slab, with imaginary modes and those under 50 cm⁻¹ raised to that, which understates the entropy of what is loosely bound.", "°C": [200, 300, 400], "rev-vdW-DF2_zero_point_change_on_adsorbing_eV": 0.03, "free_energy_of_adsorption_at_10_Pa_eV": {"rev-vdW-DF2": [-1.57, -1.29, -1.0], "r²SCAN+rVV10": [-2.04, -1.75, -1.47], "optB88-vdW": [-1.63, -1.34, -1.06], "RPBE": [-0.38, -0.09, 0.19]}, "log10_rate_constant_per_s": {"rev-vdW-DF2": [-13.1, -7.7, -3.9], "r²SCAN+rVV10": [-18.0, -11.8, -7.4], "optB88-vdW": [-13.6, -8.1, -4.3], "RPBE": [-0.3, 2.8, 5.1], "range": [17.7, 14.6, 12.5], "range_without_RPBE": [4.9, 4.1, 3.5]}}, "in_rev-vdW-DF2": {"bonded": "W to 2 Si and 1 W; O to 1 Si (×2)", "bonds_to_the_slab_Å": {"W1–W(s)": [2.54], "W1–Si(s)": [2.7, 2.8], "O4–Si(s)": [1.67], "O5–Si(s)": [1.69]}, "own_bonds_Å": {"W1–F2": 1.89, "W1–F3": 1.89, "W1–O4": 1.96, "W1–O5": 1.95}, "bader_charge_e": -1.86, "bader_charges_e": {"W1": 2.08, "F2": -0.63, "F3": -0.63, "O4": -1.34, "O5": -1.34}, "work_function_eV": {"clean": 4.63, "with_it": 5.14}, "d_band_centre_of_the_bonded_atoms_when_clean_eV": -0.31, "largest_move_of_a_slab_atom_Å": 0.5, "wavenumbers_cm-1": "50 110 112 124 147 206 207 237 321 522 546 609 613 624 651", "poses_and_their_eV_above_it_on_the_structures_mesh": [["W to 2 Si and 1 W; O to 1 Si (×2)", 0.0], ["W to 3 Si and 1 W; F to 1 Si; O to 1 Si (×2)", 0.18], ["W to 2 Si and 1 W; F to 1 Si; O to 1 Si", 0.25]], "structure_Å": "W1 0.00 0.00 1.43; F2 1.09 -1.42 2.02; F3 -1.12 1.36 2.10; O4 -1.50 -1.22 1.71; O5 1.53 1.15 1.74; W(s) 0.01 -0.04 -1.11; Si(s) 2.08 1.38 0.16; Si(s) -1.81 -1.49 0.09"}, "run_times": ["a search for a fragment's poses with the learned potential PET-MAD (89 atoms): 862 s on 16 vCPUs (AMD EPYC).", "relaxations with a learned potential, and not DFT (89 atoms): 21 s on one shared H100.", "rev-vdW-DF2 relaxation of a slab, 5 runs (84 to 89 atoms): 26 to 152 s each on 16 vCPUs (AMD EPYC).", "rev-vdW-DF2 single point on a slab, with a search for lower electronic states, 3 runs (84 to 89 atoms): 16 to 376 s each on 16 vCPUs (AMD EPYC).", "r²SCAN+rVV10 single point on a slab, with a search for lower electronic states, 2 runs (84 to 89 atoms): 82 to 178 s each on 16 vCPUs (AMD EPYC).", "optB88-vdW single point on a slab, with a search for lower electronic states, 2 runs (84 to 89 atoms): 29 to 45 s each on 16 vCPUs (AMD EPYC).", "RPBE single point on a slab, with a search for lower electronic states, 2 runs (84 to 89 atoms): 19 to 43 s each on 16 vCPUs (AMD EPYC).", "rev-vdW-DF2 force constants of an adsorbate by finite differences in the DFT code (89 atoms): 366 s on 16 vCPUs (AMD EPYC)."]}